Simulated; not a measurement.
{"formula": "Zr3Al3C5", "space_group": "P6_3/mmc", "property": "optical response and colour of a metal", "method": {"name": "r²SCAN", "program": "dft", "known_error": "In our tests on 21 metals, its reflectance near 633 nm missed the measured one by 4 percentage points in the median, but by 19 to 28 in copper, TiN and AuAl₂, and in an earlier test by 38 in VN."}, "notes": ["The spectrum is that of independent particles, without local fields or spin–orbit coupling. The free electrons' damping isn't calculated, but taken as 0.1 eV. The transitions between bands are smeared by 0.1 eV, and their lifetimes, which would smooth peaks and dips, are left out.", "A reflectance is a flat surface's at normal incidence, and the colour is that of its mirror reflection in daylight. They and ε are means over polarisations. The film is free-standing and has that mean ε, and the sunlight is AM1.5G. The sphere is far smaller than the wavelength, and a value for a range is a mean over photon energy. The dip is the lowest clear local minimum from 390 to 750 nm, and its place is only rough.", "The lowest plasmon is taken as the first energy at which ε₁ rises through zero with an ε₂ under 2, or under 5 if that zero is sharp. The strongest peak of energy loss can lie far higher."], "values": {"unscreened_plasma_energy_of_free_electrons_eV": 3.45, "least_unscreened_plasma_energy_over_polarisations_eV": 0.53, "polarisation_of_plasmon_and_onset": "across c", "lowest_plasmon_eV": 1.08, "interband_onset_eV": 1.22, "width_of_clear_window_above_plasmon_eV": 0.14, "reflectance_percent": {"450 nm": 33, "550 nm": 26, "633 nm": 32, "650 nm": 35}, "permittivity_at_633_nm": {"ε1": 1.8, "ε2": 8.1}, "dip_in_reflectance": {"wavelength_nm": 570, "reflectance_percent": 25}, "interband_ε2": {"0.5 eV": 0.0, "0.75 eV": 0.0, "1 eV": 0.11, "1.25 eV": 2.8, "1.5 eV": 19, "2 eV": 7.1, "3 eV": 7.9, "5 eV": 8.7}, "colour_CIELAB": {"L*": 59, "a*": 5, "b*": -7, "C*": 9}, "sunlight_absorbed_by_an_opaque_piece_percent": 59, "daylight_through_a_10_nm_film_percent": 55, "width_of_hyperbolic_range_eV": 0.73, "absorption_of_a_small_sphere_in_water_um2_per_um3": {"400 to 700 nm": 11, "700 to 1350 nm": 8.6}, "mean_interband_ε2_from_800_to_2500_nm": 3.6}, "structure": {"cell": {"a": 3.348, "c": 27.636}, "sites": [["Zr", "2a", 0, 0, 0], ["Zr", "4f", "1/3", "2/3", 0.5955], ["Al", "2b", 0, 0, 0.25], ["Al", "4f", "1/3", "2/3", 0.1774], ["C", "2c", "1/3", "2/3", 0.25], ["C", "4e", 0, 0, 0.1525], ["C", "4f", "1/3", "2/3", 0.0502]], "relaxed_in": "r²SCAN", "starting_structure": "a calculated one from the Materials Project"}, "ground_state": {"method": "r²SCAN", "program": "dft", "energy_above_hull_meV_per_atom": 0, "magnetic_order": "none"}, "notes_on_the_results": {"notes": ["The free electrons' plasma energy is 3.45 eV (4.2 across c and 0.5 along c). The plasmon is given for light polarised across c, where the crystal conducts best. With the transitions between bands, the lowest plasmon lies at 1.08 eV, where that polarisation's ε₁ rises through zero and ε₂, with the free electrons' part, is 1.6. By axis, the lowest plasmons are: 1.08 eV across c and none under 8 eV (a zero at 1.97 eV is too damped) along c.", "Up to 8 eV, the mean ε₂ of the transitions between bands has local peaks of 22 at 1.6 eV and 11 at 6.2 eV. For light polarised across c, the ε₂ of the transitions between bands first reaches 1 at 1.22 eV. It stays under 1 from the plasmon up to 1.22 eV, which is a clear window of 0.14 eV.", "At 633 nm, by axis, ε is 2.8 + 4.8i across c and −0.12 + 15i along c. Depending on the polarisation, it reflects 23% across c and 49% along c, a contrast of 26 points.", "Between 0.5 and 5 eV, a small sphere of it in water absorbs with its most prominent peak at 1.00 eV, where its cross-section for each volume is 38 μm² per μm³ and ε is −3.2 + 1.8i for the polarisation that absorbs most. The sphere's plasmon needs ε₁ near −3.5 and a small ε₂.", "From 0.3 eV, the lowest energy that is looked at, to 1.03 eV the crystal is hyperbolic: ε₁ is negative for one polarisation and positive for another, and in both larger in size than ε₂. The loss matters least at 0.66 eV, where ε is −27 + 6.0i across c and 20 + 0.10i along c. Its upper end is set by the negative ε₁, where ε is −1.5 + 1.7i across c."]}, "run_times": {"this_property": ["r²SCAN single point with independent-particle optics (22 atoms, 338 k-points, 116 empty bands): 24 min on 4 vCPUs (AMD EPYC)."]}}